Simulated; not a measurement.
{"formula": "BaMg3Ag", "space_group": "P6_3/mmc", "property": "optical response and colour of a metal", "method": {"name": "r²SCAN", "program": "dft", "known_error": "In our tests on 21 metals, its reflectance near 633 nm missed the measured one by 4 percentage points in the median, but by 19 to 28 in copper, TiN and AuAl₂, and in an earlier test by 38 in VN."}, "notes": ["The spectrum is that of independent particles, without local fields or spin–orbit coupling. The free electrons' damping isn't calculated, but taken as 0.1 eV. The transitions between bands are smeared by 0.1 eV, and their lifetimes, which would smooth peaks and dips, are left out.", "A reflectance is a flat surface's at normal incidence, and the colour is that of its mirror reflection in daylight. They and ε are means over polarisations. The film is free-standing and has that mean ε, and the sunlight is AM1.5G. The sphere is far smaller than the wavelength, and a value for a range is a mean over photon energy.", "r²SCAN puts the filled d bands of Ag too high, so any transitions from them begin too low, in a true metal by some tenths of an eV.", "The lowest plasmon is taken as the first energy at which ε₁ rises through zero with an ε₂ under 2, or under 5 if that zero is sharp. The strongest peak of energy loss can lie far higher. Over 8 eV ε₁ often grazes zero, so the plasmon can be many eV wide, and another zero could have counted. Its energy hasn't been tested against measurement."], "values": {"unscreened_plasma_energy_of_free_electrons_eV": 3.89, "least_unscreened_plasma_energy_over_polarisations_eV": 3.72, "polarisation_of_plasmon_and_onset": "along c", "lowest_plasmon_eV": 8.84, "interband_onset_eV": null, "reflectance_percent": {"450 nm": 57, "550 nm": 59, "633 nm": 60, "650 nm": 60}, "permittivity_at_633_nm": {"ε1": -7.1, "ε2": 13}, "interband_ε2": {"0.5 eV": 61, "0.75 eV": 33, "1 eV": 30, "1.25 eV": 23, "1.5 eV": 18, "2 eV": 13, "3 eV": 7.6, "5 eV": 2.6}, "plasmonic_quality_−ε1/ε2_at_633_nm": 0.53, "colour_CIELAB": {"L*": 81, "a*": 0, "b*": 2, "C*": 2}, "sunlight_absorbed_by_an_opaque_piece_percent": 35, "daylight_through_a_10_nm_film_percent": 34, "width_of_hyperbolic_range_eV": 0.0, "absorption_of_a_small_sphere_in_water_um2_per_um3": {"400 to 700 nm": 25, "700 to 1350 nm": 6.1}, "mean_interband_ε2_from_800_to_2500_nm": 30}, "structure": {"cell": {"a": 7.27, "c": 6.185}, "sites": [["Ba", "2c", "1/3", "2/3", 0.25], ["Mg", "6h", 0.8181, 0.6362, 0.25], ["Ag", "2a", 0, 0, 0]], "relaxed_in": "r²SCAN", "starting_structure": "a calculated one from the Alexandria database"}, "ground_state": {"method": "r²SCAN", "program": "dft", "energy_above_hull_meV_per_atom": 105, "magnetic_order": "none"}, "notes_on_the_results": {"notes": ["The free electrons' plasma energy is 3.89 eV (3.7 across c and 4.2 along c). The plasmon is given for light polarised along c, where the crystal conducts best. With the transitions between bands, the lowest plasmon lies at 8.84 eV, where that polarisation's ε₁ rises through zero and ε₂, with the free electrons' part, is 0.54.", "For light polarised along c, the ε₂ of the transitions between bands is already over 1 at 0.3 eV, the lowest energy that is looked at, so no onset is given. A clear window, in which it stays under 1 just above the plasmon, is looked for only where the plasmon lies under 5 eV.", "At 633 nm, depending on the polarisation, it reflects 59% across c and 63% along c, a contrast of 4 points.", "The absorption of a small sphere of it in water has no strong, clear peak between 0.5 and 5 eV, but rises to 183 μm² per μm³ by 5 eV. The sphere's plasmon needs ε₁ near −3.5 and a small ε₂."]}, "run_times": {"this_property": ["r²SCAN single point with independent-particle optics (10 atoms, 252 k-points, 149 bands, k·p interpolation between the k-points): 83 s on 4 vCPUs (Intel Xeon)."]}}